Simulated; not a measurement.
{"formula": "Li3PaTi4O12", "space_group": "Im-3", "property": "effective masses", "method": {"name": "r²SCAN without spin–orbit coupling or phonons, as the bare bands' conductivity masses, averaged over each edge's carriers at 300 K", "program": "The DFT code and BoltzTraP2 26.3.1", "known_error": "We have no test on f bands, whose masses depend strongly on the functional."}, "notes": ["The distance to the next band is the least at one k-point, among the states within 0.1 eV of the edge.", "In reality an actinide's 5f bands are much changed by spin–orbit coupling and by correlation, which are left out, so the figures for any edge that is made of them are only a rough guide.", "The remaining notes are on the crystal's structure and ground state.", "Few compounds of Pa have been made, so a missing competing phase is likelier than usual.", "Where empty 5f levels set the gap, that in r²SCAN can be far narrower than a hybrid functional's, and we haven't tested it against measurement."], "values": {"electron_mass_mₑ": 1.0, "electron_density_of_states_mass_mₑ": 0.97, "effective_density_of_conduction_states_at_300_K_per_cm3": 2.4e+19, "conduction_bottom_at": "H", "distance_to_the_next_conduction_band_eV": 0.62, "hole_mass_mₑ": 1.1, "hole_density_of_states_mass_mₑ": 2.3, "effective_density_of_valence_states_at_300_K_per_cm3": 8.8e+19, "valence_top_at": "H", "distance_to_the_next_valence_band_eV": 0.0}, "structure": {"cell": {"a": 7.402}, "sites": [["Li", "6b", 0, 0.5, 0.5], ["Pa", "2a", 0, 0, 0], ["Ti", "8c", 0.25, 0.25, 0.25], ["O", "24g", 0, 0.1789, 0.2858]], "relaxed_in": "r²SCAN", "starting_structure": "a calculated one from the Alexandria database"}, "ground_state": {"method": "r²SCAN", "program": "dft", "energy_above_hull_meV_per_atom": 67, "magnetic_order": "none"}, "notes_on_the_results": {"notes": ["Three bands meet at the valence top, to within 5 meV."]}, "run_times": {"this_property": ["r²SCAN single point with band energies, 2 runs (20 atoms, 4×4×4 k-mesh): 9 s (bands at 9 k-points) and 15 s (bands at 23 k-points) on 4 vCPUs (Intel Xeon).", "r²SCAN single point with band energies, 4 runs (20 atoms, 4×4×4 k-mesh): from 12 s (bands at 119 k-points) to 18 s (bands at 149 k-points) on 16 vCPUs (Intel Xeon), summing to 60 s.", "BoltzTraP2, band interpolation and Boltzmann transport (20 atoms, 7 bands, 272 irreducible k-points): 16 s on 4 vCPUs (AMD EPYC).", "Together these used 19 vCPU-minutes."]}}